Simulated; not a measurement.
{"formula": "YAgTe2", "space_group": "P3m1", "property": "electric field gradients and quadrupole couplings", "method": {"name": "r²SCAN+rVV10", "program": "dft", "known_error": "In our tests on 74 crystals, 83 quadrupole couplings of various elements lay typically 10% from the measured ones, and within 25% four times in five, though small ones can be far off."}, "notes": ["The gradients are for atoms at rest. Vzz is the tensor's principal value of largest size. A site's number counts its element's sites in the structure's order.", "Spin–orbit coupling is left out, which can move the gradients at and beside Te. In our tests it moved some heavy elements' by next to nothing, and Bi's in Bi₂Se₃ by over half.", "The remaining notes are on the crystal's structure and ground state.", "r²SCAN+rVV10 puts Cu's and Ag's filled d levels too high, so such a compound's gap is typically 0.6 to 1.1 eV too narrow, and can close.", "With spin–orbit coupling a gap in r²SCAN+rVV10 is usually too narrow, so it needn't be nearer the real one than the gap without."], "structure": {"cell": {"a": 4.459, "c": 7.276}, "sites": [["Ag", "1a", 0, 0, 0], ["Y", "1b", "1/3", "2/3", 0.4011], ["Te", "1a", 0, 0, 0.6241], ["Te", "1c", "2/3", "1/3", 0.1536]], "relaxed_in": "r²SCAN+rVV10", "starting_structure": "a calculated one from the Alexandria database"}, "values": {"sites": {"Ag": {"Vzz_1e21_V_per_m2": -3.23, "asymmetry": 0.0, "Vzz_axis": "along c (towards a neighbouring Te)"}, "Y": {"Vzz_1e21_V_per_m2": 0.86, "asymmetry": 0.0}, "Te1": {"Vzz_1e21_V_per_m2": 11.5, "asymmetry": 0.0}, "Te2": {"Vzz_1e21_V_per_m2": -10.3, "asymmetry": 0.0}}}, "ground_state": {"method": "r²SCAN+rVV10", "program": "dft", "energy_above_hull_meV_per_atom": 31, "magnetic_order": "none"}, "notes_on_the_results": {"notes": ["By Löwdin's projections, Ag's d orbitals hold 9.90 electrons, and dxy + dx²−y² − (dxz + dyz)/2 − dz² is 0.00, with z along the axis of Vzz. These counts move charge from anions to cations, so they compare only between sites with like neighbours, and to about 0.03 electron. A positive imbalance makes Vzz more positive, but uneven p orbitals, which aren't counted, often outweigh it.", "The remaining notes are on the crystal's structure and ground state.", "Another structure of this formula, one from the Materials Project in space group P-42_1m, lies 29 meV per atom below the crystal."]}, "run_times": {"this_property": ["r²SCAN+rVV10 single point with electric field gradients (4 atoms, 375 k-points): 12 s on 4 vCPUs (AMD EPYC).", "r²SCAN+rVV10 single point (4 atoms, 375 k-points): 13 s on 4 vCPUs (AMD EPYC).", "Together these used 1.7 vCPU-minutes."]}}